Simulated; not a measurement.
{"formula": "Pd7Ag3", "space_group": "C2/m", "property": "orbital make-up of the electronic states", "method": {"name": "r²SCAN, with Löwdin's projections of the states", "program": "our DFT code", "known_error": "In our tests on 61 crystals, our DFT code and VASP agreed within 0.05 eV on a centre and 1 point on a share nine times in ten, but another choice of orbitals often changes a share by 10 to 60% of itself, and typically moves a centre by 0.1 eV, or by 0.3 for an early metal's d and 0.7 for a metal's p."}, "notes": ["Our DFT code projects the states on free atoms' orbitals, made orthogonal by Löwdin's method, and our own script averages over energy, so counts and shares are approximate.", "A shell's centre is the mean energy of the middle 80% of its filled states, over all its element's atoms, and its marks are the means around their 10% and 90% points. Its count includes its share of the bonds, so a formally empty shell has one too.", "Energies are from the Fermi level, and states are counted down to −12 eV. A shell may have gaps between its marks, so its centre is a mean and needn't be a level. Weight in a distant band can pull a mark far out, and the centre too.", "Densities of states are of both spins, and are converged to about 5%, except beside narrow peaks and in dips. Those at the Fermi level are averaged over about 0.1 eV, so beside a steep edge they take in its tail.", "The rest of the states lies in shells that aren't named, such as most elements' outer s, or in no orbital, as between the atoms. Most metals' empty p shells aren't projected on, so their neighbours' counts and shares take in part of that weight."], "caution": "The crystal's structure or ground state is in some doubt; see the notes after the results.", "structure": {"cell": {"a": 14.369, "b": 3.917, "c": 5.623, "beta": 100.52}, "sites": [["Pd", "2a", 0, 0, 0], ["Pd", "4i", 0.1994, 0, 0.5952], ["Pd", "4i", 0.4002, 0, 0.703], ["Pd", "4i", 0.4008, 0, 0.204], ["Ag", "2c", 0, 0, 0.5], ["Ag", "4i", 0.1994, 0, 0.0988]], "relaxed_in": "r²SCAN", "starting_structure": "a calculated one from the Alexandria database"}, "values": {"filled_shells": {"Pd 4d": {"electrons_per_atom": 9.4, "centre_eV": -2.18, "lower_mark_eV": -4.5, "upper_mark_eV": -0.5}, "Ag 4d": {"electrons_per_atom": 9.8, "centre_eV": -4.2, "lower_mark_eV": -5.3, "upper_mark_eV": -1.9}}, "states_at_the_fermi_level_per_eV_per_atom": 0.91, "mean_states_per_eV_per_atom_in_ranges_from_the_fermi_level": {"−1.5 to 0 eV": 1.79, "−0.3 to 0 eV": 1.18, "0 to 0.3 eV": 0.64, "0 to 1.5 eV": 0.34}, "shares_at_the_fermi_level_percent": {"Pd 4d": 86, "Ag 4d": 3, "the rest": 11}, "states_at_the_fermi_level_per_eV_per_atom_of_its_element": {"Pd 4d": 1.13, "Ag 4d": 0.092}}, "ground_state": {"method": "r²SCAN", "program": "our DFT code", "energy_above_hull_meV_per_atom": 13, "magnetic_order": "ferromagnetic", "kind_of_order_is_decided_in_this_method": false}, "notes_on_the_results": {"notes": ["Within 1.5 eV of the Fermi level the density of states, per eV and atom and averaged over about 0.1 eV, is highest (2.61) at −0.75 eV. Within 1.5 eV of the Fermi level it is lowest (0.23) at +0.90 eV.", "The remaining notes are on the crystal's structure and ground state.", "The magnetic order is undecided, since the lowest states are too close to rank with confidence. DFT often gives a metal weak moments that the real one lacks, so this one's may not be real."]}, "run_times": {"this_property": ["Our DFT code, r²SCAN single point with density of states (10 atoms, 700 k-points, 3,468-point k-mesh for the density of states, spin-polarised): 3.1 min on 16 vCPUs (AMD EPYC)."]}}